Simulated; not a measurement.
{"formula": "Pd3S2", "space_group": "C2/c", "property": "Bader charges", "method": {"name": "r²SCAN, with Bader's analysis of the density", "program": "our DFT code", "known_error": "In our tests on over 100 crystals, our DFT code's and VASP's mean charges of an element differed by 0.01 e in the median, and by about 0.3 e at most, in perchlorates, where our DFT code's match a calculation with all the electrons."}, "notes": ["Sites are numbered by element in the order of the structure's list, and are given only where an element's atoms differ by 0.05 e or more.", "A Bader charge is not an oxidation state: in a salt it's usually smaller, and in an alloy it also counts how the atoms share the space.", "Our own script averages the atoms' charges, and gives any maximum of the density on a bond between two like atoms of a non-metal or metalloid to those atoms.", "Electrons between the atoms, as in an electride, count as an atom's unless the density has a maximum there."], "values": {"mean_charges_e": {"Pd": 0.26, "S": -0.39}, "charges_of_unlike_sites_e": {"Pd1": 0.3, "Pd2": 0.24}, "mean_basin_volumes_Å3": {"Pd": 16.6, "S": 16.8}}, "structure": {"cell": {"a": 11.451, "b": 5.754, "c": 5.698, "beta": 117.17}, "sites": [["Pd", "4e", 0, 0.109, 0.25], ["Pd", "8f", 0.1321, 0.4646, 0.7724], ["S", "8f", 0.1477, 0.1835, 0.0834]], "relaxed_in": "r²SCAN", "starting_structure": "a calculated one from the Alexandria database"}, "ground_state": {"method": "r²SCAN", "program": "our DFT code", "energy_above_hull_meV_per_atom": 114, "magnetic_order": "none"}, "run_times": {"this_property": ["Our DFT code, r²SCAN single point with Bader charges (10 atoms, 576 k-points): 14 s on 16 vCPUs (AMD EPYC)."]}}